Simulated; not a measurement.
{"formula": "Fe4Rh3Ir", "space_group": "Pmmm", "property": "relaxed structure and formation energy", "method": {"name": "r²SCAN", "program": "dft", "known_error": "On magnetic metals in our tests, it missed measured formation enthalpies by 0.08 eV per atom and volumes by 2% on average. Its competing phases and elements may have used any of our builds. Put on one zero, their energies agreed within 0.13 meV per atom in nine of ten, but about one magnetic run in fifty ended in another state."}, "notes": ["A learned potential took the relaxation's first steps, and DFT finished it. No distortion of lower symmetry was looked for, except any that an order of spins or orbitals brings, so the crystal may be unstable against one.", "The values with spin–orbit coupling rest on a further run, with no atom moved and the spins started along c. All the others leave it out.", "The hull is built from a list of measured and predicted phases of these elements, in the same method. Most of those were relaxed by a learned potential and then loosely by DFT, which in a few left the potential's cell as it was.", "In our tests the cohesive energies of 22 transition metals missed by 0.4 eV per atom on average, and a compound carries its elements' errors in proportion.", "The states at the Fermi level are averaged over about 0.1 eV.", "A label such as Fe1 counts that element's sites, in the structure's order.", "The formation energy is relative to ferromagnetic bcc Fe, fcc Rh and fcc Ir.", "Our list of phases has no other structure of this formula, so none was compared.", "r²SCAN puts the magnetic metals Cr, Fe and Co too low in energy beside many of their compounds, so one that has been made can seem unstable, most of all where that element is among its competing phases. In our tests, the formation energies of CoSb, Co₂P, Zr₂Co, HfCo₂, FeGe, FeSi and Cr₃Si lay about 0.1 to 0.2 eV per atom above measured ones, but those of Pt's alloys with Cr or Fe (CrPt₃, FePt, FePt₃ and Fe₃Pt) lay about as far below.", "The magnetic orders were compared without spin–orbit coupling, which is strong on Rh and Ir, and can change which is lowest.", "r²SCAN can give a metal moments that are too large, or that the real one lacks, and can choose the wrong order."], "caution": "Some of these results are doubtful; see the notes after them.", "structure": {"cell": {"a": 2.994, "b": 4.238, "c": 8.479}, "sites": [["Fe", "1a", 0, 0, 0], ["Fe", "1c", 0, 0, 0.5], ["Fe", "2r", 0, 0.5, 0.25], ["Rh", "1f", 0.5, 0.5, 0], ["Rh", "2s", 0.5, 0, 0.248], ["Ir", "1h", 0.5, 0.5, 0.5]], "relaxed_in": "r²SCAN", "before_relaxation": {"source": "a calculated one from the Alexandria database", "space_group": "Pmmm", "cell": {"a": 3.642, "b": 3.791, "c": 7.574}, "sites": [["Fe", "1a", 0, 0, 0], ["Fe", "1c", 0, 0, 0.5], ["Fe", "2r", 0, 0.5, 0.2529], ["Rh", "1f", 0.5, 0.5, 0], ["Rh", "2s", 0.5, 0, 0.251], ["Ir", "1h", 0.5, 0.5, 0.5]]}}, "values": {"formation_energy_eV_per_atom": -0.216, "energy_above_hull_meV_per_atom": 11, "cohesive_energy_eV_per_atom": 5.48, "band_gap_eV": 0.0, "states_at_fermi_level_per_eV_per_atom": 0.82, "unenhanced_sommerfeld_coefficient_mJ_per_K2_per_mol_of_atoms": 1.93, "density_g_per_cm3": 11.18, "volume_Å3_per_atom": 13.45, "magnetic_order": "ferromagnetic", "kind_of_order_is_decided_in_this_method": true, "net_moment_μB_per_formula_unit": 17.62, "formation_energy_with_spin_orbit_eV_per_atom": -0.212, "band_gap_with_spin_orbit_eV": 0.0, "states_at_fermi_level_with_spin_orbit_per_eV_per_atom": 0.77, "dimensions_of_bonding": 3, "is_polar": false, "nearest_neighbours_Å": {"Fe–Rh": 2.58, "Fe–Ir": 2.59}, "neighbours": {"Fe1": "8 Rh (4 at 2.58 and 4 at 2.59 Å) and 6 Fe (2 at 2.99 and 4 at 3.00 Å)", "Fe2": "4 Ir at 2.59 Å, 4 Rh at 2.61 Å and 6 Fe (2 at 2.99 and 4 at 3.00 Å)", "Fe3": "6 Rh at 2.59 Å, 2 Ir at 2.60 Å and 6 Fe (2 at 2.99 and 4 at 3.00 Å)", "Rh1": "8 Fe at 2.59 Å and 6 Rh (4 at 2.98 and 2 at 2.99 Å)", "Rh2": "8 Fe (2 at 2.58, 4 at 2.59 and 2 at 2.61 Å), 4 Rh (2 at 2.98 and 2 at 2.99 Å) and 2 Ir at 3.01 Å", "Ir": "8 Fe (4 at 2.59 and 4 at 2.60 Å), 2 Ir at 2.99 Å and 4 Rh at 3.01 Å"}, "lowest_mixture_of_other_formulas": [{"formula": "FeRh", "space_group": "Pm-3m", "share_of_atoms": 0.75, "formation_energy_eV_per_atom": -0.235, "structure_is_from": "the Materials Project"}, {"formula": "FeIr", "space_group": "Pm-3m", "share_of_atoms": 0.25, "formation_energy_eV_per_atom": -0.2, "structure_is_by_analogy": true}], "energy_above_that_mixture_meV_per_atom": 11}, "notes_on_the_results": {"notes": ["The crystal's relaxation moved far from the starting structure."]}, "run_times": {"relaxation_and_ground_state": ["The learned potential PET-OMat, first guess at the structure, which DFT may not use (8 atoms): 8 s on 4 vCPUs (AMD EPYC).", "r²SCAN single point, 14 runs (8 atoms): from 13 s (100 k-points, spin-polarised) to 69 s (384 k-points, spin-polarised, light settings) on 4 vCPUs, summing to 6.7 min.", "r²SCAN single point, 20 runs (spin-polarised): from 9 s (16 atoms, 144 k-points, light settings) to 32 s (16 atoms, 192 k-points, light settings) on 16 vCPUs (AMD EPYC), summing to 5.3 min.", "r²SCAN relaxation, 4 runs (spin-polarised): from 12 s (8 atoms, 378 k-points, 4 steps) to 54 s (8 atoms, 392 k-points, 9 steps) on 16 vCPUs, summing to 2.0 min.", "r²SCAN single point with band energies (8 atoms, 840 k-points, bands at 342 k-points, spin-polarised): 26 s on 16 vCPUs (AMD EPYC).", "r²SCAN single point with density of states (8 atoms, 216 k-points, 1,728-point k-mesh for the density of states, spin-polarised): 14 s on 16 vCPUs (AMD EPYC).", "r²SCAN+SOC single point with density of states (8 atoms, 216 k-points, 1,728-point k-mesh for the density of states): 54 s on 16 vCPUs (AMD EPYC).", "Together these used 2.8 vCPU-hours."]}}